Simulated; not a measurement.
{"formula": "Co8Cu", "space_group": "I4/mmm", "property": "orbital make-up of the electronic states", "method": {"name": "r²SCAN, with Löwdin's projections of the states", "program": "our DFT code", "known_error": "In our tests on 61 crystals, our DFT code and VASP agreed within 0.05 eV on a centre and 1 point on a share nine times in ten, but another choice of orbitals often changes a share by 10 to 60% of itself, and typically moves a centre by 0.1 eV, or by 0.3 for an early metal's d and 0.7 for a metal's p."}, "notes": ["Our DFT code projects the states on free atoms' orbitals, made orthogonal by Löwdin's method, and our own script averages over energy, so counts and shares are approximate.", "A shell's centre is the mean energy of the middle 80% of its filled states, over all its element's atoms, and its marks are the means around their 10% and 90% points. Its count includes its share of the bonds, so a formally empty shell has one too.", "Energies are from the Fermi level, and states are counted down to −12 eV. A shell may have gaps between its marks, so its centre is a mean and needn't be a level. Weight in a distant band can pull a mark far out, and the centre too.", "Densities of states are of both spins, and are converged to about 5%, except beside narrow peaks and in dips. Those at the Fermi level are averaged over about 0.1 eV, so beside a steep edge they take in its tail.", "The rest of the states lies in shells that aren't named, such as most elements' outer s, or in no orbital, as between the atoms. Most metals' empty p shells aren't projected on, so their neighbours' counts and shares take in part of that weight.", "The remaining notes are on the crystal's structure and ground state.", "r²SCAN puts the magnetic metals Cr, Fe and Co too low in energy beside many of their compounds, so one that has been made can seem unstable, most of all where that element is among its competing phases.", "r²SCAN can give a metal moments that are too large, or that the real one lacks, and can choose the wrong order."], "values": {"filled_shells": {"Co 3d": {"electrons_per_atom": 7.8, "centre_eV": -2.89, "lower_mark_eV": -5.0, "upper_mark_eV": -1.0}, "Cu 3d": {"electrons_per_atom": 9.7, "centre_eV": -3.44, "lower_mark_eV": -4.9, "upper_mark_eV": -1.8}}, "states_at_the_fermi_level_per_eV_per_atom": 0.62, "mean_states_per_eV_per_atom_in_ranges_from_the_fermi_level": {"−1.5 to 0 eV": 0.95, "−0.3 to 0 eV": 0.68, "0 to 0.3 eV": 0.69, "0 to 1.5 eV": 1.09}, "shares_at_the_fermi_level_percent": {"Co 3d": 82, "Cu 3d": 3, "the rest": 15}, "states_at_the_fermi_level_per_eV_per_atom_of_its_element": {"Co 3d": 0.57, "Cu 3d": 0.15}}, "structure": {"cell": {"a": 7.435, "c": 3.549}, "sites": [["Co", "8h", 0.3314, 0.3314, 0], ["Co", "8i", 0.3354, 0, 0], ["Cu", "2a", 0, 0, 0]], "relaxed_in": "r²SCAN", "starting_structure": "a calculated one from the Alexandria database"}, "ground_state": {"method": "r²SCAN", "program": "our DFT code", "energy_above_hull_meV_per_atom": 53, "magnetic_order": "ferromagnetic"}, "notes_on_the_results": {"notes": ["Within 1.5 eV of the Fermi level the density of states, per eV and atom and averaged over about 0.1 eV, is highest (1.74) at the lower end of that range. Within 1.5 eV of the Fermi level it is lowest (0.62) at −0.05 eV."]}, "run_times": {"this_property": ["Our DFT code, r²SCAN single point with density of states (9 atoms, 11×11×11 k-mesh, 20×20×20 k-mesh for the density of states, spin-polarised): 72 s on 16 vCPUs (AMD EPYC)."]}}